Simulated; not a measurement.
{"formula": "Ag8GeS6", "space_group": "Pna2_1", "property": "relaxed structure and ground state", "method": {"name": "MS2", "program": "VASP 6.6.1", "in_general": "The crystal is relaxed with density functional theory in VASP, a plane-wave PAW code, using MS2, a meta-GGA functional, with spin. DFT starts from a learned potential's guess (PET-MAD or PET-OMat) where that lies near the starting structure, and from the starting structure too where the guess goes far. A few collinear magnetic orders are tried wherever a moment survives, and the relaxation keeps the starting symmetry unless such an order lowers it. All this is at 0 K, for perfectly ordered crystals, without zero-point energy, spin–orbit coupling, a Hubbard U or long-range dispersion forces. VASP gives the energies, forces and stresses, and our own optimiser moves the atoms and the cell, with the stress corrected for the finite cutoff. In our tests, runs on one structure settled in states up to 0.17 eV per atom apart, and volumes were up to 8% too small."}, "structure": {"cell": {"a": 15.016, "b": 7.485, "c": 10.497}, "sites": [["Ag", "4a", 0.0158, 0.0218, 0.021], ["Ag", "4a", 0.0578, 0.2373, 0.2441], ["Ag", "4a", 0.0706, 0.5894, 0.9138], ["Ag", "4a", 0.0932, 0.6158, 0.6049], ["Ag", "4a", 0.1354, 0.2882, 0.7745], ["Ag", "4a", 0.221, 0.0263, 1], ["Ag", "4a", 0.2319, 0.8858, 0.5871], ["Ag", "4a", 0.2421, 0.6367, 0.7942], ["Ge", "4a", 0.1223, 0.7327, 0.254], ["S", "4a", 0.0029, 0.7265, 0.1309], ["S", "4a", 0.1169, 0.846, 0.7722], ["S", "4a", 0.115, 0.2874, 0.011], ["S", "4a", 0.123, 0.4979, 0.3827], ["S", "4a", 0.1275, 0.9744, 0.3776], ["S", "4a", 0.2391, 0.7346, 0.1258]], "relaxed_in": "MS2", "starting_structure": "a measured one from the Crystallography Open Database", "before_relaxation": {"space_group": "Pna2_1", "cell": {"a": 15.149, "b": 7.476, "c": 10.589}, "sites": [["Ag", "4a", 0.0169, 0.0104, 0], ["Ag", "4a", 0.0622, 0.2257, 0.2348], ["Ag", "4a", 0.0677, 0.5617, 0.9165], ["Ag", "4a", 0.0813, 0.5908, 0.5939], ["Ag", "4a", 0.127, 0.2231, 0.7741], ["Ag", "4a", 0.2237, 0, 0.9797], ["Ag", "4a", 0.2273, 0.8842, 0.5822], ["Ag", "4a", 0.2412, 0.6277, 0.8034], ["Ge", "4a", 0.1243, 0.7285, 0.2495], ["S", "4a", 0.0046, 0.73, 0.1295], ["S", "4a", 0.1136, 0.8131, 0.763], ["S", "4a", 0.1224, 0.2668, 0.009], ["S", "4a", 0.1225, 0.49, 0.3725], ["S", "4a", 0.1274, 0.9684, 0.3741], ["S", "4a", 0.2418, 0.7335, 0.1275]]}}, "values": {"volume_Å3_per_atom": 19.66, "density_g_per_cm3": 6.35, "formation_energy_eV_per_atom": -0.098, "band_gap_eV": 0.78, "least_direct_gap_eV": 0.78, "magnetic_order": "none"}, "measured": ["Measured at an unlisted temperature: a = 15.149 Å, b = 7.476 Å and c = 10.589 Å (Eulenberger, Monatshefte für Chemie - Chemical Monthly, 1977; COD 9009692). The relaxed volume is 1.6% smaller. In the measured cell, the relaxed fractional coordinates put the farthest atom 0.51 Å from its measured place. One Ag atom's 3 nearest Ag in the measured crystal lie at a mean of 3.10 Å, and in the relaxed one the same atoms lie at a mean of 2.90 Å. Either the calculation or the measurement may be at fault, since published coordinates are often much less sure than the cell."], "notes_on_the_results": {"notes": ["Relaxed Ag₈GeS₆: space group Pna2_1, 60 atoms in the primitive cell, 19.66 Å³ per atom, 6.35 g/cm³", "Neighbours: Ag1 has 4 S (3 at 2.49 to 2.63 and 1 at 3.29 Å) and 3 Ag (1 at 2.91, 1 at 3.09 and 1 at 3.29 Å) [AgS₄, with angles of 86 to 141°; 1 more S at 3.45 Å]. Ag2 has 4 S (2 at 2.62, 1 at 2.63 and 1 at 2.71 Å) and 4 Ag (2 at 2.91, 1 at 2.93 and 1 at 3.14 Å). Ag3 has 4 S at 2.53 to 3.00 Å and 3 Ag (1 at 2.86, 1 at 2.89 and 1 at 2.93 Å) [AgS₄, with angles of 79 to 146°; 1 more S at 3.54 Å]. Ag4 has 4 S (2 at 2.49 to 2.53, 1 at 2.95 and 1 at 3.36 Å, the nearest two 150° apart) and 7 Ag at 2.91 to 3.29 Å [1 more S at 3.63 Å]. Ag5 has 4 S (3 at 2.48 to 2.57 and 1 at 3.32 Å) and 4 Ag at 2.86 to 3.33 Å [1 more S at 3.97 Å]. Ag6 has 4 S (3 at 2.52 to 2.65 and 1 at 3.16 Å) and 5 Ag at 2.93 to 3.33 Å. Ag7 has 4 S at 2.54 to 2.78 Å and 3 Ag (1 at 2.87, 1 at 2.91 and 1 at 2.93 Å) [AgS₄, with angles of 89 to 143°]. Ag8 has 2 S at 2.46 Å (163° apart) and 6 Ag at 2.87 to 3.24 Å. Ge has 4 S (2 at 2.21, 1 at 2.22 and 1 at 2.23 Å) [GeS₄ tetrahedron, angles 107 to 113°]. S1 and S5 have 1 Ge at 2.21 to 2.23 Å and 4 Ag at 2.46 to 2.95 Å. S2 has 8 Ag (5 at 2.46 to 2.71 and 3 at 3.16 to 3.32 Å). S3 has 7 Ag (6 at 2.49 to 2.62 and 1 at 3.36 Å). S4 has 1 Ge at 2.22 Å and 4 Ag (3 at 2.53 to 2.65 and 1 at 3.00 Å). S6 has 1 Ge at 2.21 Å and 3 Ag (1 at 2.48, 1 at 2.57 and 1 at 2.68 Å). The shortest Ag–Ge distance is 3.64 Å.", "DFT ends in this structure both from the starting structure and from a learned potential's guess.", "Formation energy: −0.098 eV per atom, from fcc Ag (space group Fm-3m), Ge (space group Fd-3m) and orthorhombic S₈ (space group Fddd).", "Magnetism: no moments survive from a start with parallel spins.", "Band gap (MS2): 0.78 eV, direct, at Γ."]}, "run_times": {"this_calculation": ["The learned potential PET-MAD, first guess at the structure, which DFT may not use (60 atoms): 21 s on 4 vCPUs (AMD EPYC).", "VASP, MS2 single point, 5 runs (60 atoms): from 31 min (4 k-points, spin-polarised, light settings) to 2.4 h (32 k-points) on 16 vCPUs (AMD EPYC), summing to 6.6 h.", "The learned potential PET-OMat, finite-difference Hessian to precondition DFT's relaxation, 2 runs (60 atoms): 24 s each on 4 vCPUs (AMD EPYC).", "VASP, MS2 relaxation, 2 runs (60 atoms): 2.0 h (4 k-points, 11 steps) and 2.2 h (12 k-points, 7 steps) on 32 vCPUs (AMD EPYC).", "VASP, MS2 single point with band energies (60 atoms, 16 k-points, bands at 62 k-points): 2.5 h on 32 vCPUs (AMD EPYC).", "Together these used 323 vCPU-hours."]}}